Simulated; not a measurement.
{"series": "the step H in the O vacancy → the vacancy + H on a nearby anion, in a cell of charge +1, at the O vacancy of amorphous Al₂O₃ in a stack of amorphous Al₂O₃ on ZnO(11-20), by its depth at interface 1, ZnO(11-20) under amorphous Al₂O₃", "what_changes": "its depth, and with it the local bonds and strain, which differ from site to site", "about": "These values are gathered from the members' own records, and the series may have further members that aren't given here. A pair of members is compared in the methods that have both. The methods disagree on it if two put it in opposite orders, each by more than any stated margin, and it's otherwise too close to tell if one is within that margin. Signs are counted likewise. A percentage is null where the mean size is within the margin. Agreement between methods doesn't show that they're right.", "quantities": [{"quantity": "the barrier from the start, in eV", "methods_and_checks": ["Plane-wave PAW DFT, with waves that fade out about a cutoff of 510 eV and end at 561, the one k-point (¼, ¼, ¼) and 0.01 eV of Gaussian smearing. A learned potential proposed each route, and r²SCAN and HSE06 each relaxed its ends and its elastic band, unless a member's note says otherwise. The other hybrids are single points on HSE06's path, and the other functionals on r²SCAN's. Each member has its own lowest route, so the partner atoms can differ, as well as what the series changes. A route has a start and an end. Each is this route's own local minimum, with the reactants or the products side by side, and their lowest form can lie well under it. Against 10 measured activation energies of H₂'s reaction with dangling bonds and of the H's loss, with zero-point terms, HSE06 was 0.35 eV off on average (16% of their size). That missed our marks, but beat predicting no change between like cases. The others' mean misses were: HISS 0.36 eV (17%), r²SCAN 0.39 eV (18%). At the Si and Ge of a channel, its barriers counted from H₂ in the gas were on average 0.33 eV too low (21%), and its energies to free an H atom 0.48 eV too high (18%). Some of the measured barriers count from H₂ dissolved in the oxide, which could move that first error by 0.1 eV (6%) either way. Those are all in Si, SiGe, SiC or SiO₂, and no other material's, passivant's or step's energy was checked. On amorphous Al₂O₃ on ZnO(11-20): The disorder of so small a cell leaves a built-in field of about 0.7 V/nm in the film, in HSE06, which shifts its levels with depth."], "members": [{"member": "at a depth of 0.5 Å (O188, which was bonded to two Al and one Zn)", "note": "The two paths differ in whether O120–Al152 changes, so some of the functionals' spread may come from that.", "HSE06": 2.65, "HISS": 2.94, "r²SCAN": 2.66}, {"member": "at a depth of 1.7 Å (O184, which was bonded to three Al)", "note": "The two paths differ in whether Al175–H254 changes, so some of the functionals' spread may come from that.", "HSE06": 2.15, "HISS": 2.41, "r²SCAN": 2.21}, {"member": "at a depth of 2.1 Å (O222, which was bonded to three Al)", "note": "In HSE06 the program warned that an end may lie above its minimum, which would make the barrier from it too low.", "HSE06": 2.67, "HISS": 2.98, "r²SCAN": 2.68}, {"member": "at a depth of 5.3 Å (O215, which was bonded to three Al)", "note": "In r²SCAN another route's end, with the products placed otherwise, lies 0.45 eV under this one's, so the barrier from there is that much higher.", "HSE06": 2.98, "HISS": 3.12, "r²SCAN": 3.04}], "agreement": {"margin": 0.05, "all methods": {"on_each_member's_sign": {"agree": 4, "disagree": 0}, "on_each_pair's_order": {"agree": 5, "disagree": 0, "too_close_to_tell": 1}}, "HISS against HSE06": {"on_each_member's_sign": {"agree": 4, "disagree": 0}, "on_each_pair's_order": {"agree": 5, "disagree": 0, "too_close_to_tell": 1}, "mean_difference": 0.25, "mean_absolute_difference_as_percent_of_the_mean_size": 9.6, "mean_absolute_difference_in_changes_between_members_as_percent_of_their_mean_size": 21.5}, "r²SCAN against HSE06": {"on_each_member's_sign": {"agree": 4, "disagree": 0}, "on_each_pair's_order": {"agree": 5, "disagree": 0, "too_close_to_tell": 1}, "mean_difference": 0.035, "mean_absolute_difference_as_percent_of_the_mean_size": 1.3, "mean_absolute_difference_in_changes_between_members_as_percent_of_their_mean_size": 8.0}}}, {"quantity": "the reverse barrier, in eV", "methods_and_checks": ["Plane-wave PAW DFT, with waves that fade out about a cutoff of 510 eV and end at 561, the one k-point (¼, ¼, ¼) and 0.01 eV of Gaussian smearing. A learned potential proposed each route, and r²SCAN and HSE06 each relaxed its ends and its elastic band, unless a member's note says otherwise. The other hybrids are single points on HSE06's path, and the other functionals on r²SCAN's. Each member has its own lowest route, so the partner atoms can differ, as well as what the series changes. A route has a start and an end. Each is this route's own local minimum, with the reactants or the products side by side, and their lowest form can lie well under it. Against 10 measured activation energies of H₂'s reaction with dangling bonds and of the H's loss, with zero-point terms, HSE06 was 0.35 eV off on average (16% of their size). That missed our marks, but beat predicting no change between like cases. The others' mean misses were: HISS 0.36 eV (17%), r²SCAN 0.39 eV (18%). At the Si and Ge of a channel, its barriers counted from H₂ in the gas were on average 0.33 eV too low (21%), and its energies to free an H atom 0.48 eV too high (18%). Some of the measured barriers count from H₂ dissolved in the oxide, which could move that first error by 0.1 eV (6%) either way. Those are all in Si, SiGe, SiC or SiO₂, and no other material's, passivant's or step's energy was checked. On amorphous Al₂O₃ on ZnO(11-20): The disorder of so small a cell leaves a built-in field of about 0.7 V/nm in the film, in HSE06, which shifts its levels with depth."], "members": [{"member": "at a depth of 0.5 Å (O188, which was bonded to two Al and one Zn)", "note": "The two paths differ in whether O120–Al152 changes, so some of the functionals' spread may come from that.", "HSE06": 0.74, "HISS": 0.75, "r²SCAN": 0.62}, {"member": "at a depth of 1.7 Å (O184, which was bonded to three Al)", "note": "The two paths differ in whether Al175–H254 changes, so some of the functionals' spread may come from that.", "HSE06": 0.32, "HISS": 0.31, "r²SCAN": 0.2}, {"member": "at a depth of 5.3 Å (O215, which was bonded to three Al)", "note": "In r²SCAN another route's end, with the products placed otherwise, lies 0.45 eV under this one's, so the barrier from there is that much higher.", "HSE06": 1.26, "HISS": 1.26, "r²SCAN": 1.15}], "agreement": {"margin": 0.05, "all methods": {"on_each_member's_sign": {"agree": 3, "disagree": 0}, "on_each_pair's_order": {"agree": 3, "disagree": 0}}, "HISS against HSE06": {"on_each_member's_sign": {"agree": 3, "disagree": 0}, "on_each_pair's_order": {"agree": 3, "disagree": 0}, "mean_difference": 0.0, "mean_absolute_difference_as_percent_of_the_mean_size": 0.9, "mean_absolute_difference_in_changes_between_members_as_percent_of_their_mean_size": 2.1}, "r²SCAN against HSE06": {"on_each_member's_sign": {"agree": 3, "disagree": 0}, "on_each_pair's_order": {"agree": 3, "disagree": 0}, "mean_difference": -0.117, "mean_absolute_difference_as_percent_of_the_mean_size": 15.1, "mean_absolute_difference_in_changes_between_members_as_percent_of_their_mean_size": 1.1}}}, {"quantity": "the reaction energy, in eV", "methods_and_checks": ["Plane-wave PAW DFT, with waves that fade out about a cutoff of 510 eV and end at 561, the one k-point (¼, ¼, ¼) and 0.01 eV of Gaussian smearing. A learned potential proposed each route, and r²SCAN and HSE06 each relaxed its ends and its elastic band, unless a member's note says otherwise. The other hybrids are single points on HSE06's path, and the other functionals on r²SCAN's. Each member has its own lowest route, so the partner atoms can differ, as well as what the series changes. A route has a start and an end. Each is this route's own local minimum, with the reactants or the products side by side, and their lowest form can lie well under it. Against 10 measured activation energies of H₂'s reaction with dangling bonds and of the H's loss, with zero-point terms, HSE06 was 0.35 eV off on average (16% of their size). That missed our marks, but beat predicting no change between like cases. The others' mean misses were: HISS 0.36 eV (17%), r²SCAN 0.39 eV (18%). At the Si and Ge of a channel, its barriers counted from H₂ in the gas were on average 0.33 eV too low (21%), and its energies to free an H atom 0.48 eV too high (18%). Some of the measured barriers count from H₂ dissolved in the oxide, which could move that first error by 0.1 eV (6%) either way. Those are all in Si, SiGe, SiC or SiO₂, and no other material's, passivant's or step's energy was checked. On amorphous Al₂O₃ on ZnO(11-20): The disorder of so small a cell leaves a built-in field of about 0.7 V/nm in the film, in HSE06, which shifts its levels with depth."], "members": [{"member": "at a depth of 0.5 Å (O188, which was bonded to two Al and one Zn)", "note": "The two paths differ in whether O120–Al152 changes, so some of the functionals' spread may come from that.", "HSE06": 1.91, "HISS": 2.19, "r²SCAN": 2.04}, {"member": "at a depth of 1.7 Å (O184, which was bonded to three Al)", "note": "The two paths differ in whether Al175–H254 changes, so some of the functionals' spread may come from that.", "HSE06": 1.83, "HISS": 2.09, "r²SCAN": 2.01}, {"member": "at a depth of 5.3 Å (O215, which was bonded to three Al)", "note": "In r²SCAN another route's end, with the products placed otherwise, lies 0.45 eV under this one's, so the barrier from there is that much higher.", "HSE06": 1.72, "HISS": 1.85, "r²SCAN": 1.89}], "agreement": {"margin": 0.05, "all methods": {"on_each_member's_sign": {"agree": 3, "disagree": 0}, "on_each_pair's_order": {"agree": 2, "disagree": 0, "too_close_to_tell": 1}}, "HISS against HSE06": {"on_each_member's_sign": {"agree": 3, "disagree": 0}, "on_each_pair's_order": {"agree": 3, "disagree": 0}, "mean_difference": 0.223, "mean_absolute_difference_as_percent_of_the_mean_size": 12.3, "mean_absolute_difference_in_changes_between_members_as_percent_of_their_mean_size": 78.9}, "r²SCAN against HSE06": {"on_each_member's_sign": {"agree": 3, "disagree": 0}, "on_each_pair's_order": {"agree": 2, "disagree": 0, "too_close_to_tell": 1}, "mean_difference": 0.16, "mean_absolute_difference_as_percent_of_the_mean_size": 8.8, "mean_absolute_difference_in_changes_between_members_as_percent_of_their_mean_size": 26.3}}}]}